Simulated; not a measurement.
{"formula": "TiMnCoGa", "space_group": "Pmmm", "property": "orbital make-up of the electronic states", "method": {"name": "r²SCAN, with Löwdin's projections of the states", "program": "our DFT code", "known_error": "In our tests on 61 crystals, our DFT code and VASP agreed within 0.05 eV on a centre and 1 point on a share nine times in ten, but another choice of orbitals often changes a share by 10 to 60% of itself, and typically moves a centre by 0.1 eV, or by 0.3 for an early metal's d and 0.7 for a metal's p."}, "notes": ["Our DFT code projects the states on free atoms' orbitals, made orthogonal by Löwdin's method, and our own script averages over energy, so counts and shares are approximate.", "A shell's centre is the mean energy of the middle 80% of its filled states, over all its element's atoms, and its marks are the means around their 10% and 90% points. Its count includes its share of the bonds, so a formally empty shell has one too.", "Energies are from the Fermi level, and states are counted down to −12 eV, or −17 for Ti 3d, Ga 4s and Ga 4p. A shell may have gaps between its marks, so its centre is a mean and needn't be a level. Weight in a distant band can pull a mark far out, and the centre too.", "Densities of states are of both spins, and are converged to about 5%, except beside narrow peaks and in dips. Those at the Fermi level are averaged over about 0.1 eV, so beside a steep edge they take in its tail.", "The rest of the states lies in shells that aren't named, such as most elements' outer s, or in no orbital, as between the atoms. Most metals' empty p shells aren't projected on, so their neighbours' counts and shares take in part of that weight.", "The remaining notes are on the crystal's structure and ground state.", "r²SCAN puts the magnetic metals Cr, Fe and Co too low in energy beside many of their compounds, so one that has been made can seem unstable, most of all where that element is among its competing phases.", "r²SCAN can give a metal moments that are too large, or that the real one lacks, and can choose the wrong order."], "structure": {"cell": {"a": 3.28, "b": 4.035, "c": 3.966}, "sites": [["Ti", "1a", 0, 0, 0], ["Mn", "1f", 0.5, 0.5, 0], ["Co", "1d", 0.5, 0, 0.5], ["Ga", "1g", 0, 0.5, 0.5]], "relaxed_in": "r²SCAN", "starting_structure": "a calculated one from the Alexandria database"}, "values": {"filled_shells": {"Ti 3d": {"electrons_per_atom": 3.0, "centre_eV": -2.0, "lower_mark_eV": -4.4, "upper_mark_eV": -0.4}, "Mn 3d": {"electrons_per_atom": 5.8, "centre_eV": -2.25, "lower_mark_eV": -3.9, "upper_mark_eV": -0.5}, "Co 3d": {"electrons_per_atom": 7.8, "centre_eV": -2.3, "lower_mark_eV": -3.8, "upper_mark_eV": -0.9}, "Ga 4s": {"electrons_per_atom": 1.2, "centre_eV": -7.39, "lower_mark_eV": -9.2, "upper_mark_eV": -3.5}, "Ga 4p": {"electrons_per_atom": 2.7, "centre_eV": -3.32, "lower_mark_eV": -6.2, "upper_mark_eV": -0.9}}, "states_at_the_fermi_level_per_eV_per_atom": 0.27, "mean_states_per_eV_per_atom_in_ranges_from_the_fermi_level": {"−1.5 to 0 eV": 0.92, "−0.3 to 0 eV": 0.57, "0 to 0.3 eV": 0.28, "0 to 1.5 eV": 0.77}, "shares_at_the_fermi_level_percent": {"Mn 3d": 39, "Ti 3d": 28, "Co 3d": 16, "Ga 4p": 6, "the rest": 11}, "states_at_the_fermi_level_per_eV_per_atom_of_its_element": {"Ti 3d": 0.3, "Mn 3d": 0.42, "Co 3d": 0.17, "Ga 4s": 0.005, "Ga 4p": 0.07}}, "ground_state": {"method": "r²SCAN", "program": "our DFT code", "energy_above_hull_meV_per_atom": 114, "magnetic_order": "antiferromagnetic"}, "notes_on_the_results": {"notes": ["Within 1.5 eV of the Fermi level the density of states, per eV and atom and averaged over about 0.1 eV, is highest (1.48) at the lower end of that range. Within 1.5 eV of the Fermi level it is lowest (0.22) at +0.05 eV."]}, "run_times": {"this_property": ["Our DFT code, r²SCAN single point with density of states (8 atoms, 486 k-points, 2,720-point k-mesh for the density of states, spin-polarised): 47 s on 16 vCPUs (Intel Xeon)."]}}